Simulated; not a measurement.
{"series": "Ta(N(CH3)2)* → Ta(CH3NCH2)* + H*, on the clean faces of conductors", "what_changes": "the face", "about": "These values are gathered from the members' own records, and the series may have further members that aren't given here. A pair of members is compared in the methods that have both. The methods disagree on it if two put it in opposite orders, each by more than any stated margin, and it's otherwise too close to tell if one is within that margin. Signs are counted likewise. A percentage is null where the mean size is within the margin. Agreement between methods doesn't show that they're right.", "quantities": [{"quantity": "the reaction's energy, in eV", "methods_and_checks": ["Plane-wave PAW DFT. rev-vdW-DF2 made the structures and vibrations, from starts that learned potentials proposed, and r²SCAN+rVV10, optB88-vdW and RPBE are single points on those structures. optB88-vdW is close kin to rev-vdW-DF2, so their agreement shows little, and RPBE has no dispersion, so it binds large fragments too weakly. A star marks what is adsorbed. Each fragment is alone in its cell on a clean face, where a film that grows is crowded and rough. Energies are electronic, with no zero-point energy unless they say so. Against 9 binding energies of H, O and small molecules on Ru, Rh and Ir, derived from measurements, the mean absolute error was 0.33 eV (29% of the mean size) in rev-vdW-DF2, 0.49 (43%) in r²SCAN+rVV10, 0.33 (29%) in optB88-vdW and 0.29 (25%) in RPBE. In rev-vdW-DF2, all of them were too strong. RPBE's error is mostly that of NH₃ and two alkanes, which it binds too weakly or not at all. In rev-vdW-DF2, 7 differences between them of over 0.2 eV (0.61 on average) were 25% off, and 100% had the right sign. So rev-vdW-DF2 missed our pass mark (0.2 eV and 25%, with differences under 50% off and 85% right in sign). Trends between faces are barely tested. No measured case had a halogen, a precursor or a large ligand, or was on Mo or a compound. In all 26 whole reactions that were checked against tabulated enthalpies (of metal halides, carbonyls and RuO₄), all four methods put the way from the gaseous precursor to the film too far uphill, by a mean 1.6 to 1.9 eV a molecule (47% to 57% of the mean size). Their spread doesn't show this error, and how it's shared among the steps is unknown."], "members": [{"member": "Al₃Ta(110)", "rev-vdW-DF2": 0.23, "r²SCAN+rVV10": 0.39, "optB88-vdW": 0.26, "RPBE": 0.72}, {"member": "TaSi₂(10-12)", "rev-vdW-DF2": 0.11, "r²SCAN+rVV10": 0.09, "optB88-vdW": 0.15, "RPBE": 0.32}, {"member": "ε-TaN(10-11)", "rev-vdW-DF2": -1.08, "r²SCAN+rVV10": -1.16, "optB88-vdW": -1.02, "RPBE": -0.75}], "agreement": {"margin": 0.05, "all methods but RPBE": {"on_each_member's_sign": {"agree": 3, "disagree": 0}, "on_each_pair's_order": {"agree": 3, "disagree": 0}}, "all methods": {"on_each_member's_sign": {"agree": 3, "disagree": 0}, "on_each_pair's_order": {"agree": 3, "disagree": 0}}, "r²SCAN+rVV10 against rev-vdW-DF2": {"on_each_member's_sign": {"agree": 3, "disagree": 0}, "on_each_pair's_order": {"agree": 3, "disagree": 0}, "mean_difference": 0.02, "mean_absolute_difference_as_percent_of_the_mean_size": 18.3, "mean_absolute_difference_in_changes_between_members_as_percent_of_their_mean_size": 18.3}, "optB88-vdW against rev-vdW-DF2": {"on_each_member's_sign": {"agree": 3, "disagree": 0}, "on_each_pair's_order": {"agree": 3, "disagree": 0}, "mean_difference": 0.0433, "mean_absolute_difference_as_percent_of_the_mean_size": 9.2, "mean_absolute_difference_in_changes_between_members_as_percent_of_their_mean_size": 2.3}, "RPBE against rev-vdW-DF2": {"on_each_member's_sign": {"agree": 3, "disagree": 0}, "on_each_pair's_order": {"agree": 3, "disagree": 0}, "mean_difference": 0.343, "mean_absolute_difference_as_percent_of_the_mean_size": 72.5, "mean_absolute_difference_in_changes_between_members_as_percent_of_their_mean_size": 21.4}}}, {"quantity": "the barrier, as the rise from the reactants to the highest of them, the top and the products, in eV", "methods_and_checks": ["Plane-wave PAW DFT. rev-vdW-DF2 made the structures and vibrations, from starts that learned potentials proposed, and r²SCAN+rVV10, optB88-vdW and RPBE are single points on those structures. optB88-vdW is close kin to rev-vdW-DF2, so their agreement shows little, and RPBE has no dispersion, so it binds large fragments too weakly. A star marks what is adsorbed. Each fragment is alone in its cell on a clean face, where a film that grows is crowded and rough. Energies are electronic, with no zero-point energy unless they say so. Against 15 barriers of small molecules on Ru, Rh, Ir and NiAl, derived from measurements (three are those of functionals that match molecular beams, one of them RPBE), the mean absolute error was 0.41 eV (46% of the mean size) in rev-vdW-DF2, 0.50 (55%) in r²SCAN+rVV10, 0.35 (39%) in optB88-vdW and 0.16 (18%) in RPBE. On average rev-vdW-DF2 put the 7 from the gas 0.56 eV (77%) too low, the 5 splittings on the surface 0.29 eV (31%) too low and the 3 recombinations 0.28 eV (22%) too high. In rev-vdW-DF2, 29 differences between them of over 0.2 eV (0.87 on average) were 58% off, and 86% had the right sign. So rev-vdW-DF2 missed our pass mark (0.2 eV and 25%, with differences under 50% off and 85% right in sign). RPBE met it. Trends between faces are barely tested. No measured case had a halogen, a precursor or a large ligand, or was on Mo or a silicide. In all 26 whole reactions that were checked against tabulated enthalpies (of metal halides, carbonyls and RuO₄), all four methods put the way from the gaseous precursor to the film too far uphill, by a mean 1.6 to 1.9 eV a molecule (47% to 57% of the mean size). Their spread doesn't show this error, and how it's shared among the steps is unknown."], "members": [{"member": "Al₃Ta(110)", "rev-vdW-DF2": 0.39, "r²SCAN+rVV10": 0.52, "optB88-vdW": 0.48, "RPBE": 0.87}, {"member": "TaSi₂(10-12)", "rev-vdW-DF2": 1.02, "r²SCAN+rVV10": 1.14, "optB88-vdW": 1.1, "RPBE": 1.19}, {"member": "ε-TaN(10-11)", "rev-vdW-DF2": 0.51, "r²SCAN+rVV10": 0.51, "optB88-vdW": 0.56, "RPBE": 0.65}], "agreement": {"margin": 0.05, "all methods but RPBE": {"on_each_member's_sign": {"agree": 3, "disagree": 0}, "on_each_pair's_order": {"agree": 2, "disagree": 0, "too_close_to_tell": 1}}, "all methods": {"on_each_member's_sign": {"agree": 3, "disagree": 0}, "on_each_pair's_order": {"agree": 2, "disagree": 1}}, "r²SCAN+rVV10 against rev-vdW-DF2": {"on_each_member's_sign": {"agree": 3, "disagree": 0}, "on_each_pair's_order": {"agree": 2, "disagree": 0, "too_close_to_tell": 1}, "mean_difference": 0.0833, "mean_absolute_difference_as_percent_of_the_mean_size": 13.0, "mean_absolute_difference_in_changes_between_members_as_percent_of_their_mean_size": 20.6}, "optB88-vdW against rev-vdW-DF2": {"on_each_member's_sign": {"agree": 3, "disagree": 0}, "on_each_pair's_order": {"agree": 3, "disagree": 0}, "mean_difference": 0.0733, "mean_absolute_difference_as_percent_of_the_mean_size": 11.5, "mean_absolute_difference_in_changes_between_members_as_percent_of_their_mean_size": 6.3}, "RPBE against rev-vdW-DF2": {"on_each_member's_sign": {"agree": 3, "disagree": 0}, "on_each_pair's_order": {"agree": 2, "disagree": 1}, "mean_difference": 0.263, "mean_absolute_difference_as_percent_of_the_mean_size": 41.1, "mean_absolute_difference_in_changes_between_members_as_percent_of_their_mean_size": 54.0}}}]}